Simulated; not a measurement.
{"formula": "Y2Rh4Ga5", "space_group": "Fmmm", "property": "optical response and colour of a metal", "method": {"name": "r²SCAN", "program": "dft", "known_error": "In our tests on 21 metals, its reflectance near 633 nm missed the measured one by 4 percentage points in the median, but by 19 to 28 in copper, TiN and AuAl₂, and in an earlier test by 38 in VN."}, "notes": ["The spectrum is that of independent particles, without local fields or spin–orbit coupling. The free electrons' damping isn't calculated, but taken as 0.1 eV. The transitions between bands are smeared by 0.1 eV, and their lifetimes, which would smooth peaks and dips, are left out.", "A reflectance is a flat surface's at normal incidence, and the colour is that of its mirror reflection in daylight. They and ε are means over polarisations. The film is free-standing and has that mean ε, and the sunlight is AM1.5G. The sphere is far smaller than the wavelength, and a value for a range is a mean over photon energy.", "The lowest plasmon is taken as the first energy at which ε₁ rises through zero with an ε₂ under 2, or under 5 if that zero is sharp. The strongest peak of energy loss can lie far higher. Over 8 eV ε₁ often grazes zero, so the plasmon can be many eV wide, and another zero could have counted. Its energy hasn't been tested against measurement."], "values": {"unscreened_plasma_energy_of_free_electrons_eV": 2.85, "least_unscreened_plasma_energy_over_polarisations_eV": 2.4, "polarisation_of_plasmon_and_onset": "along c", "lowest_plasmon_eV": 15.2, "interband_onset_eV": null, "reflectance_percent": {"450 nm": 41, "550 nm": 50, "633 nm": 51, "650 nm": 52}, "permittivity_at_633_nm": {"ε1": -0.46, "ε2": 17}, "interband_ε2": {"0.5 eV": 73, "0.75 eV": 43, "1 eV": 23, "1.25 eV": 22, "1.5 eV": 22, "2 eV": 17, "3 eV": 11, "5 eV": 7.0}, "plasmonic_quality_−ε1/ε2_at_633_nm": 0.03, "colour_CIELAB": {"L*": 75, "a*": -1, "b*": 8, "C*": 8}, "sunlight_absorbed_by_an_opaque_piece_percent": 47, "daylight_through_a_10_nm_film_percent": 30, "width_of_hyperbolic_range_eV": 0.0, "absorption_of_a_small_sphere_in_water_um2_per_um3": {"400 to 700 nm": 17, "700 to 1350 nm": 6.0}, "mean_interband_ε2_from_800_to_2500_nm": 33}, "structure": {"cell": {"a": 5.302, "b": 9.488, "c": 15.566}, "sites": [["Y", "8i", 0, 0, 0.3481], ["Rh", "16m", 0, 0.1586, 0.1264], ["Ga", "4a", 0, 0, 0], ["Ga", "8e", 0.25, 0.25, 0], ["Ga", "8f", 0.25, 0.25, 0.25]], "relaxed_in": "r²SCAN", "starting_structure": "a calculated one from the Alexandria database"}, "ground_state": {"method": "r²SCAN", "program": "dft", "energy_above_hull_meV_per_atom": 93, "magnetic_order": "none"}, "notes_on_the_results": {"notes": ["The free electrons' plasma energy is 2.85 eV (2.4 along a, 2.5 along b and 3.5 along c). The plasmon is given for light polarised along c, where the crystal conducts best. That polarisation's ε₁ first rises through zero at 2.63 eV, but with an ε₂ of 13 that is too damped to count as a plasmon. The lowest zero that is sharp, or has little loss, is the plasmon at 15.20 eV.", "For light polarised along c, the ε₂ of the transitions between bands is already over 1 at 0.3 eV, the lowest energy that is looked at, so no onset is given. A clear window, in which it stays under 1 just above the plasmon, is looked for only where the plasmon lies under 5 eV.", "At 633 nm, by axis, ε is 3.4 + 19i along a, 0.70 + 11i along b and −5.5 + 21i along c. Depending on the polarisation, it reflects 50% along a, 43% along b and 60% along c, a contrast of 17 points.", "The absorption of a small sphere of it in water has no strong, clear peak between 0.5 and 5 eV, but rises to 61 μm² per μm³ by 5 eV. The sphere's plasmon needs ε₁ near −3.5 and a small ε₂.", "From 0.63 eV to 5.51 eV, ε₁ is negative for one polarisation and positive for another, and that is the widest of several such stretches. But to count as hyperbolic it has to be larger in size than ε₂ in both, and no such range is 0.05 eV wide. Within that stretch it comes nearest at 1.06 eV, where ε is 13 + 19i along a, −4.6 + 18i along b and −20 + 30i along c."]}, "run_times": {"this_property": ["r²SCAN single point with independent-particle optics (11 atoms, 324 k-points, 167 bands, k·p interpolation between the k-points): 2.3 min on 4 vCPUs (Intel Xeon)."]}}